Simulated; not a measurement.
{"title": "Al in place of Ga, by its depth in GaN(10-10), strained by +3.0% in its plane", "sort": "surface segregation", "process": "epitaxy on GaN from the vapour, or its doping, pretreatment or contamination", "equation": "Al (deep) + Ga (shallow) → Al (shallow) + Ga (deep)", "surface": "GaN(10-10), strained by +3.0% in its plane: the unreconstructed m-plane. It is clean.", "series": [{"series": "surface segregation, as the strain changes (dopant: Al; its sublattice: cation sites; crystal: GaN; face: (10-10); cover: none)", "what_changes": "the strain", "here": "strained by +3.0% in its plane"}, {"series": "surface segregation, as the dopant changes (its sublattice: cation sites; crystal: GaN; face: (10-10); cover: none; strain: strained by +3.0% in its plane)", "what_changes": "the dopant", "here": "Al"}, {"series": "surface segregation, as the face changes (dopant: Al; its sublattice: cation sites; crystal: GaN; cover: none; strain: strained by +3.0% in its plane)", "what_changes": "the face", "here": "(10-10)"}], "method": {"slab": "The slab has 10 atomic layers, and was built, before its strain, at the bulk's r²SCAN+rVV10 lattice constants. Its lowest two layers are held, as is the underside's ending of H. The top's reconstruction and cover were chosen, and weren't tested against others. The dopant was relaxed from the lattice's sites. No other form, such as an interstitial, was searched for. For this record DFT relaxed all but the 48 held atoms of the slab's 176 (AlGa₇₉N₈₀H₁₆), in a periodic cell of 13.09 by 10.66 Å at 90° (1.40 nm²) that is 25 Å high.", "dft": "Plane-wave PAW DFT in our DFT code, with a cutoff of 510 eV (around which the plane waves fade out), a 2×2 mesh of k-points shifted from Γ by 0.5 and 0.5 of a step, Gaussian smearing of 0.02 eV and a dipole correction. Structures were converged on r²SCAN+rVV10's own forces, to 0.03 eV/Å unless a doubt says otherwise, by our optimiser, in which a learned potential only chooses the next point. Each energy is then a single point with a search for lower electronic states, magnetic ones included. The values in HSE06-D3(BJ), rev-vdW-DF2, RPBE and ωB97M-V are such single points on r²SCAN+rVV10's structures, and not those methods' own minima or saddles. RPBE has no dispersion term, so can put a state that dispersion binds, as it does a large adsorbed molecule, far too high.", "search": "Each slab was relaxed by DFT from the built lattice, with no search for rebuilt forms, so a lower form may exist."}, "known_errors": ["This sort of step missed our check against measurements. Against 6 measured segregation enthalpies on Si(001) and Ge(001), r²SCAN+rVV10 was off by 0.29 eV on average (53% of their mean size), and too low in 4. On the same structures the error was 0.30 eV (53%) in HSE06-D3(BJ), 0.26 eV (47%) in rev-vdW-DF2, 0.28 eV (51%) in RPBE. Of 9 differences over 0.3 eV between those cases, r²SCAN+rVV10 had the right sign in 8, and was off by 0.39 eV (72%) on average. The references are all one laboratory's, from growth that may not have reached equilibrium, and no compound was checked.", "On our structures, mostly of non-metals, VASP's single points repeated 133 of r²SCAN+rVV10's barriers to 0.008 eV on average (1% of their mean size), and 159 reaction energies to 0.012 eV (1%). A finer k-mesh moved such values by under 0.01 eV on average (under 1%), and by 0.17 eV at most.", "Segregation energies can depend more on the k-mesh than that average, where the dopant gives a carrier. A dopant can also give its carrier to the surface's own states, and its energy then needn't have levelled off by the deep reference's layer.", "Energies are electronic ones, extrapolated to no smearing, with no zero-point, thermal or entropy terms and no spin–orbit coupling. They hold for this slab and coverage, and the slab's size wasn't varied for this case."], "values": [{"quantity": "segregation energy to the top atomic layer", "definition": "The neutral slab's energy with the Al atom there, less that with it in the sixth atomic layer, so it's negative where the shallower site is favoured. There is one Al atom to 140 Å² of the face, so neither state is the dilute bulk's.", "eV": {"r²SCAN+rVV10": 0.33, "HSE06-D3(BJ)": 0.35, "rev-vdW-DF2": 0.36, "RPBE": 0.39, "ωB97M-V": 0.31}, "agreement": "The slab's 4 methods with dispersion agree on the sign, and span 0.05 eV, or 15% of r²SCAN+rVV10's value. RPBE, without dispersion, has the same sign as r²SCAN+rVV10."}, {"quantity": "segregation energy to the second atomic layer", "definition": "As for the value before, at this site.", "eV": {"r²SCAN+rVV10": -0.11, "HSE06-D3(BJ)": -0.09, "rev-vdW-DF2": -0.1, "RPBE": -0.07, "ωB97M-V": -0.1}, "agreement": "The slab's 4 methods with dispersion agree on the sign, and span 0.02 eV, or 18% of r²SCAN+rVV10's value. RPBE, without dispersion, has the same sign as r²SCAN+rVV10."}, {"quantity": "segregation energy to the third atomic layer", "definition": "As for the value before, at this site.", "eV": {"r²SCAN+rVV10": 0.07, "HSE06-D3(BJ)": 0.05, "rev-vdW-DF2": 0.06, "RPBE": 0.05, "ωB97M-V": 0.05}, "agreement": "The slab's 4 methods with dispersion agree on the sign, and span 0.02 eV. RPBE, without dispersion, has the same sign as r²SCAN+rVV10."}, {"quantity": "segregation energy to the fourth atomic layer", "definition": "As for the value before, at this site.", "eV": {"r²SCAN+rVV10": 0.0, "HSE06-D3(BJ)": 0.0, "rev-vdW-DF2": 0.01, "RPBE": 0.01, "ωB97M-V": 0.0}, "agreement": "The slab's 4 methods with dispersion span 0.01 eV."}], "states": {"about": "All of these are r²SCAN+rVV10's, unless a key names another method. An atom's number is its place in the cell, and a bonded neighbour is any atom within about 1.3 times the sum of the covalent radii, which at a saddle can be a mere contact. A slab's gap and edges are those of the whole thin slab at its k-points, surface states and underside included, so they aren't the material's own. Those points omit Γ, so they can overstate even the slab's gap, and serve only to compare states. The dipole is the whole cell's, and is positive where its positive end is on top.", "each": [{"state": "Al in the top atomic layer", "formula": "AlGa₇₉N₈₀H₁₆", "forms_relaxed_by_dft": 1, "bonded_neighbours_Å": {"Al2": "N6 1.78, N22 1.87, N23 1.87"}, "bader_charges_e": {"Al2": 2.42}, "gap_eV": {"r²SCAN+rVV10": 2.39, "HSE06-D3(BJ)": 3.2}, "band_edges_from_the_vacuum_eV": {"r²SCAN+rVV10": {"highest_filled": -5.71, "lowest_empty": -3.33}, "HSE06-D3(BJ)": {"highest_filled": -6.11, "lowest_empty": -2.9}}, "dipole_e_Å": 0.23, "positions_Å": "Al2 4.91 2.78 18.88; N6 4.91 4.54 19.05; N22 3.30 1.97 18.36; N23 6.51 1.97 18.36"}, {"state": "Al in the second atomic layer", "formula": "AlGa₇₉N₈₀H₁₆", "forms_relaxed_by_dft": 1, "bonded_neighbours_Å": {"Al18": "N13 1.86, N14 1.86, N22 1.95, N46 1.96"}, "bader_charges_e": {"Al18": 2.5}, "gap_eV": {"r²SCAN+rVV10": 2.39, "HSE06-D3(BJ)": 3.21}, "band_edges_from_the_vacuum_eV": {"r²SCAN+rVV10": {"highest_filled": -5.74, "lowest_empty": -3.35}, "HSE06-D3(BJ)": {"highest_filled": -6.13, "lowest_empty": -2.92}}, "dipole_e_Å": 0.21, "positions_Å": "N13 1.68 -0.69 19.04; N14 4.87 -0.69 19.04; Al18 3.27 -0.04 18.35; N22 3.27 1.91 18.33; N46 3.27 -0.66 16.49"}, {"state": "Al in the third atomic layer", "formula": "AlGa₇₉N₈₀H₁₆", "forms_relaxed_by_dft": 1, "bonded_neighbours_Å": {"Al34": "N53 1.91, N54 1.91, N38 1.93, N22 1.97"}, "bader_charges_e": {"Al34": 2.48}, "gap_eV": {"r²SCAN+rVV10": 2.39, "HSE06-D3(BJ)": 3.21}, "band_edges_from_the_vacuum_eV": {"r²SCAN+rVV10": {"highest_filled": -5.75, "lowest_empty": -3.36}, "HSE06-D3(BJ)": {"highest_filled": -6.14, "lowest_empty": -2.93}}, "dipole_e_Å": 0.2, "positions_Å": "N22 3.27 1.97 18.28; Al34 3.27 2.66 16.44; N38 3.27 4.59 16.45; N53 1.67 2.00 15.63; N54 4.87 2.00 15.63"}, {"state": "Al in the fourth atomic layer", "formula": "AlGa₇₉N₈₀H₁₆", "forms_relaxed_by_dft": 1, "bonded_neighbours_Å": {"Al50": "N46 1.91, N47 1.91, N78 1.91, N54 1.95"}, "bader_charges_e": {"Al50": 2.49}, "gap_eV": {"r²SCAN+rVV10": 2.39, "HSE06-D3(BJ)": 3.21}, "band_edges_from_the_vacuum_eV": {"r²SCAN+rVV10": {"highest_filled": -5.75, "lowest_empty": -3.37}, "HSE06-D3(BJ)": {"highest_filled": -6.14, "lowest_empty": -2.93}}, "dipole_e_Å": 0.2, "positions_Å": "N46 3.31 -0.66 16.43; N47 6.50 -0.66 16.43; Al50 4.91 -0.03 15.60; N54 4.91 1.93 15.61; N78 4.91 -0.67 13.81"}, {"state": "Al in the sixth atomic layer", "formula": "AlGa₇₉N₈₀H₁₆", "forms_relaxed_by_dft": 1, "bonded_neighbours_Å": {"Al82": "N110 1.90, N77 1.92, N78 1.92, N86 1.95"}, "bader_charges_e": {"Al82": 2.49}, "gap_eV": {"r²SCAN+rVV10": 2.39, "HSE06-D3(BJ)": 3.21}, "band_edges_from_the_vacuum_eV": {"r²SCAN+rVV10": {"highest_filled": -5.76, "lowest_empty": -3.37}, "HSE06-D3(BJ)": {"highest_filled": -6.15, "lowest_empty": -2.94}}, "dipole_e_Å": 0.2, "positions_Å": "N77 1.68 -0.66 13.74; N78 4.87 -0.66 13.74; Al82 3.27 -0.02 12.89; N86 3.27 1.93 12.90; N110 3.27 -0.67 11.11"}]}, "run_times": ["r²SCAN+rVV10 relaxation in our DFT code, with the learned potential PET-MAD choosing the steps, 5 runs (176 atoms): 197 to 275 s each on 16 vCPUs (AMD EPYC, Intel Xeon).", "r²SCAN+rVV10 single point in our DFT code, with a search for lower electronic states, 5 runs (176 atoms): 299 to 349 s each on 16 vCPUs (AMD EPYC).", "rev-vdW-DF2 single point in our DFT code, with a search for lower electronic states, 5 runs (176 atoms): 193 to 286 s each on 16 vCPUs (AMD EPYC, Intel Xeon).", "RPBE single point in our DFT code, with a search for lower electronic states, 5 runs (176 atoms): 169 to 238 s each on 16 vCPUs (AMD EPYC).", "HSE06-D3(BJ) single point in our DFT code, with a search for lower electronic states, 5 runs (176 atoms): 33 to 39 s each on one H200.", "ωB97M-V single point in our DFT code, with a search for lower electronic states, 5 runs (176 atoms): 84 to 97 s each on one H200."]}